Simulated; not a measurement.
{"formula": "Zr3Ni4As4", "space_group": "Pm", "property": "relaxed structure and formation energy", "method": {"name": "r²SCAN", "program": "dft", "known_error": "On compounds other than oxides and halides in our tests, it missed measured formation enthalpies by 0.06 eV per atom and volumes by 1.6% on average. Its competing phases and elements may have used any of our builds. Put on one zero, their energies agreed within 0.13 meV per atom in nine of ten, but about one magnetic run in fifty ended in another state."}, "notes": ["A learned potential took the relaxation's first steps, and DFT finished it. No distortion of lower symmetry was looked for, except any that an order of spins or orbitals brings, so the crystal may be unstable against one.", "The hull is built from a list of measured and predicted phases of these elements, in the same method. Most of those were relaxed by a learned potential and then loosely by DFT, which in a few left the potential's cell as it was.", "In our tests the cohesive energies of 22 transition metals missed by 0.4 eV per atom on average, and a compound carries its elements' errors in proportion.", "The states at the Fermi level are averaged over about 0.1 eV.", "A label such as Zr1 counts that element's sites, in the structure's order.", "The formation energy is relative to ω-Zr (lower in r²SCAN than its usual form), ferromagnetic fcc Ni and black As (not its usual form).", "Our list of phases has no other structure of this formula, so none was compared."], "structure": {"cell": {"a": 6.445, "b": 3.821, "c": 7.204, "beta": 90.36}, "sites": [["Zr", "1a", 0, 0, 0], ["Zr", "1a", 0.4917, 0, 0.8632], ["Zr", "1b", 0.5374, 0.5, 0.4844], ["Ni", "1a", 0.3983, 0, 0.2367], ["Ni", "1a", 0.8749, 0, 0.6185], ["Ni", "1b", 0.1665, 0.5, 0.734], ["Ni", "1b", 0.6567, 0.5, 0.1164], ["As", "1a", 0.24, 0, 0.5464], ["As", "1a", 0.7772, 0, 0.3013], ["As", "1b", 0.2808, 0.5, 0.0742], ["As", "1b", 0.7891, 0.5, 0.7972]], "relaxed_in": "r²SCAN", "before_relaxation": {"source": "a calculated one from the Open Quantum Materials Database", "space_group": "Pm", "cell": {"a": 6.462, "b": 3.832, "c": 7.296, "beta": 90.21}, "sites": [["Zr", "1a", 0, 0, 0], ["Zr", "1a", 0.4907, 0, 0.8626], ["Zr", "1b", 0.5428, 0.5, 0.4877], ["Ni", "1a", 0.4028, 0, 0.2379], ["Ni", "1a", 0.8771, 0, 0.6198], ["Ni", "1b", 0.1685, 0.5, 0.7346], ["Ni", "1b", 0.6584, 0.5, 0.1185], ["As", "1a", 0.243, 0, 0.5455], ["As", "1a", 0.7839, 0, 0.3037], ["As", "1b", 0.2815, 0.5, 0.0754], ["As", "1b", 0.7895, 0.5, 0.8002]]}}, "values": {"formation_energy_eV_per_atom": -0.851, "energy_above_hull_meV_per_atom": 40, "cohesive_energy_eV_per_atom": 5.14, "band_gap_eV": 0.0, "states_at_fermi_level_per_eV_per_atom": 0.2, "unenhanced_sommerfeld_coefficient_mJ_per_K2_per_mol_of_atoms": 0.47, "density_g_per_cm3": 7.56, "volume_Å3_per_atom": 16.13, "magnetic_order": "none", "dimensions_of_bonding": 3, "is_polar": true, "nearest_neighbours_Å": {"Ni–As": 2.36, "Zr–As": 2.61}, "neighbours": {"Zr1": "5 As (1 at 2.61, 2 at 2.68 and 2 at 2.76 Å), 6 Ni at 2.86 to 3.07 Å and 2 Zr at 3.32 and 3.42 Å [1 more As at 3.62 Å]", "Zr2": "5 As (2 at 2.75, 1 at 2.79 and 2 at 2.80 Å), 6 Ni at 2.76 to 3.04 Å and 4 Zr (1 at 3.32, 2 at 3.35 and 1 at 3.42 Å) [1 more As at 3.64 Å]", "Zr3": "5 As (2 at 2.74, 1 at 2.77 and 2 at 2.79 Å), 6 Ni at 2.76 to 3.05 Å and 2 Zr at 3.35 Å [1 more As at 3.38 Å]", "Ni1": "4 As (2 at 2.36, 1 at 2.46 and 1 at 2.48 Å), 2 Ni at 2.68 Å and 4 Zr (3 at 2.76 and 1 at 3.07 Å) [NiAs₄ tetrahedron, angles 104 to 114°]", "Ni2": "4 As (3 at 2.37 and 1 at 2.41 Å), 2 Ni at 2.80 Å and 4 Zr (1 at 2.86, 1 at 3.04 and 2 at 3.05 Å) [NiAs₄ tetrahedron, angles 93 to 118°]", "Ni3 and Ni4": "4 As at 2.39 to 2.55 Å, 2 Ni at 2.68 to 2.80 Å and 5 Zr at 2.77 to 3.05 Å [NiAs₄ tetrahedron, angles 96 to 119°]", "As1": "4 Ni (2 at 2.39, 1 at 2.41 and 1 at 2.46 Å) and 3 Zr (2 at 2.74 and 1 at 2.79 Å)", "As2": "4 Ni (1 at 2.37, 2 at 2.45 and 1 at 2.48 Å) and 3 Zr (1 at 2.61 and 2 at 2.79 Å)", "As3": "4 Ni (2 at 2.36, 1 at 2.44 and 1 at 2.55 Å) and 4 Zr (2 at 2.68 and 2 at 2.80 Å)", "As4": "4 Ni (2 at 2.37, 1 at 2.46 and 1 at 2.48 Å) and 5 Zr (2 at 2.75, 2 at 2.76 and 1 at 2.77 Å)"}, "lowest_mixture_of_other_formulas": [{"formula": "Zr2Ni3As3", "space_group": "Pnma", "share_of_atoms": 0.623, "formation_energy_eV_per_atom": -0.861, "structure_is_from": "OQMD"}, {"formula": "Zr2NiAs2", "space_group": "P6_3/mmc", "share_of_atoms": 0.195, "formation_energy_eV_per_atom": -1.142, "structure_is_from": "the Materials Project"}, {"formula": "Zr3Ni7As4", "space_group": "C2/m", "share_of_atoms": 0.182, "formation_energy_eV_per_atom": -0.725, "structure_is_by_analogy": true}], "energy_above_that_mixture_meV_per_atom": 40}, "notes_on_the_results": {"notes": ["Through its 5 As, Zr1 shares edges with 4 Zr and 6 Ni, and corners with 8 Zr (Zr–As–Zr 135 to 137°) and 8 Ni. Through its 5 As, Zr2 shares edges with 6 Zr and 6 Ni, and corners with 4 Zr (Zr–As–Zr 135 to 137°) and 8 Ni. Through its 5 As, Zr3 shares edges with 4 Zr and 6 Ni, and corners with 4 Zr (Zr–As–Zr 135 to 136°) and 8 Ni. Through its 4 As, Ni1 shares edges with 4 Zr and 2 Ni, and corners with 6 Zr and 8 Ni (Ni–As–Ni 108 to 127°). Through its 4 As, Ni2 shares edges with 4 Zr and 2 Ni, and corners with 8 Zr and 8 Ni (Ni–As–Ni 107 to 127°). Through their 4 As, Ni3 and Ni4 each share edges with 5 Zr and 2 Ni, and corners with 5 Zr and 8 Ni (Ni–As–Ni 102 to 127°).", "The relaxed crystal is itself among the listed phases, one from OQMD.", "No lower state came from starting with parallel spins.", "It has no gap, as the valence and conduction bands overlap, by at least 0.35 eV."]}, "run_times": {"relaxation_and_ground_state": ["The learned potential PET-OMat, first guess at the structure, which DFT may not use (11 atoms): 10 s on 4 vCPUs (Intel Xeon).", "r²SCAN single point, 2 runs (11 atoms): 20 s (192 k-points, light settings) and 22 s (48 k-points, spin-polarised) on 4 vCPUs (AMD EPYC).", "r²SCAN single point, 3 runs (11 atoms): from 12 s (192 k-points, spin-polarised, light settings) to 17 s (500 k-points) on 16 vCPUs, summing to 44 s.", "r²SCAN relaxation (11 atoms, 216 k-points, 6 steps): 25 s on 16 vCPUs (AMD EPYC).", "r²SCAN single point with band energies, 3 runs (11 atoms, 240 k-points): from 16 s (bands at 30 k-points) to 46 s (bands at 1,147 k-points) on 16 vCPUs (AMD EPYC), summing to 87 s.", "r²SCAN single point with band energies (11 atoms, 240 k-points, bands at 15 k-points): 33 s on 4 vCPUs (AMD EPYC).", "Together these used 47 vCPU-minutes."]}}